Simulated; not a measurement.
{"formula": "Fe2TiO4", "space_group": "Imma", "property": "relaxed structure and ground state", "method": {"name": "HSEsol", "program": "dft", "in_general": "The crystal is relaxed with density functional theory in a plane-wave PAW code, using HSEsol, a hybrid of PBEsol with a quarter of exact exchange at short range, with spin. DFT starts from a learned potential's guess (PET-MAD or PET-OMat) where that lies near the starting structure, and from the starting structure too where the guess goes far. A few collinear magnetic orders are tried wherever a moment survives, and the relaxation keeps the starting symmetry unless such an order lowers it. All this is at 0 K, for perfectly ordered crystals, without zero-point energy, spin–orbit coupling, a Hubbard U or long-range dispersion forces. Here r²SCAN relaxes each crystal first and searches its magnetic orders. HSEsol then relaxes it again on a coarser k-mesh, and its energy is corrected to the usual mesh by the change that r²SCAN shows between the two. In HSE06, where we tested it, that leaves an error of about 2 meV per atom in an insulator, and up to 20 in a metal. Where both functionals give a crystal no moments and a gap of over 0.15 eV, and r²SCAN shows that the coarser mesh displaces its structure, that is corrected in the same way.", "caveats": ["HSEsol keeps HSE06's screening length, which HSE06's authors chose partly by its agreement with 13 solids' measured band gaps, and this crystal may have been among them.", "The real crystal is a cubic inverse spinel, with Ti and Fe mixed on the octahedral sites. This is an ordered model of it, in Imma, whose a and b axes lie at 45° to the cube's."]}, "caution": "Some of these results are doubtful; see the notes after them.", "values": {"volume_Å3_per_atom": 10.76, "density_g_per_cm3": 4.93, "formation_energy_eV_per_atom": -2.298, "band_gap_eV": 1.11, "least_direct_gap_eV": 1.25, "magnetic_order": "ferrimagnetic", "net_spin_moment_μB_per_formula_unit": 0.0, "largest_atomic_spin_moment_μB": 3.42}, "structure": {"cell": {"a": 5.805, "b": 5.904, "c": 8.788}, "sites": [["Fe", "4c", 0.25, 0.25, 0.25], ["Fe", "4e", 0, 0.25, 0.6372], ["Ti", "4a", 0, 0, 0], ["O", "8h", 0, 0.005, 0.2187], ["O", "8i", 0.2256, 0.25, 0.0026]], "relaxed_in": "HSEsol", "starting_structure": "a guess, made by putting its elements into the structure of NiFe2O4 from the Materials Project", "before_relaxation": {"space_group": "Imma", "cell": {"a": 6.054, "b": 6.057, "c": 8.507}, "sites": [["Fe", "4c", 0.25, 0.25, 0.25], ["Fe", "4e", 0, 0.25, 0.6225], ["Ti", "4a", 0, 0, 0], ["O", "8h", 0, 0.0135, 0.2477], ["O", "8i", 0.2404, 0.25, 0.0084]]}}, "notes_on_the_results": {"notes": ["Relaxed Fe₂TiO₄: space group Imma, 14 atoms in the primitive cell, 10.76 Å³ per atom, 4.93 g/cm³", "Neighbours: Fe1 has 6 O (4 at 2.07 and 2 at 2.18 Å) [FeO₆ octahedron, angles 80 to 100°]. Fe2 has 4 O (2 at 1.97 and 2 at 2.01 Å) [FeO₄ tetrahedron, angles 100 to 113°]. Ti has 6 O (2 at 1.92 and 4 at 1.97 Å) [TiO₆ octahedron, angles 83 to 97°]. O1 has 1 Ti at 1.92 Å and 3 Fe (1 at 1.97 and 2 at 2.07 Å). O2 has 2 Ti at 1.97 Å and 2 Fe at 2.01 and 2.18 Å. The shortest Fe–Fe distance is 2.90 Å, Ti–Ti 2.95 Å and Fe–Ti 3.02 Å.", "DFT ends in this structure both from the starting structure and from a learned potential's guess.", "Formation energy: −2.298 eV per atom, from ferromagnetic bcc Fe (space group Im-3m), ω-Ti (space group P6/mmm, ferrimagnetic in the lowest state that our search found in HSEsol, unlike the real metal; HSEsol puts this form 27 meV per atom lower than hcp Ti) and O₂ molecules.", "Magnetism: ferrimagnetic, with no net moment. Spins are parallel out to 2.90 Å, and opposed in all of the Fe1–Fe2 pairs at 3.44 Å and in none of the Fe2–Fe2 pairs at 3.51 Å. The moments within atomic spheres, whose radii are about 0.4 of each atom's shortest bond and so grow with it, are Fe1 3.42, Fe2 −3.29, O1 0.03 μB. r²SCAN's lowest order has no gap, so the orders were also searched in r²SCAN with a U, and its best with opposed spins was then relaxed in HSEsol, as were parallel spins. In HSEsol it lies 37 meV per Fe below them. In r²SCAN itself, the best order with opposed spins lies 15.7 meV per Fe below parallel spins.", "HSEsol began from r²SCAN's result, and ran on a coarser k-mesh. r²SCAN makes this crystal a metal, unlike HSEsol, so it can't correct the energy for that mesh, which may leave it off by a few meV per atom.", "r²SCAN had relaxed the crystal to 10.81 Å³ per atom.", "The first relaxation, in r²SCAN, ended with no gap, so HSEsol was also started from the starting structure. That start ended 54 meV per atom higher. The first one's result is given.", "Band gap (HSEsol): 1.11 eV, indirect, from the zone-boundary point k = (0, 0, 1) to Γ. Both edges belong to the minority spin. The least direct gap within one spin is 1.25 eV, at the zone-boundary point k = (0, 0, 1). Here k is in the reciprocal axes of the conventional cell. On this structure r²SCAN has no gap."]}, "run_times": {"this_calculation": ["The learned potential PET-OMat, first guess at the structure, which DFT may not use (14 atoms): 14 s on 4 vCPUs (AMD EPYC).", "r²SCAN single point, 22 runs (14 atoms): from 10 s (5×5×5 k-mesh, light settings) to 4.2 min (5×5×5 k-mesh, spin-polarised, light settings) on 4 vCPUs, summing to 18 min.", "r²SCAN single point, 31 runs (spin-polarised): from 16 s (28 atoms, 64 k-points, light settings) to 4.2 min (28 atoms, 288 k-points) on 16 vCPUs, summing to 37 min.", "r²SCAN relaxation, 6 runs (spin-polarised): from 82 s (14 atoms, 245 k-points, 7 steps) to 11 min (28 atoms, 150 k-points, 8 steps) on 16 vCPUs (Intel Xeon), summing to 31 min.", "r²SCAN+U single point, 37 runs: from 7 s (14 atoms, 48 k-points, spin-polarised, light settings) to 8.1 min (14 atoms, 4×4×4 k-mesh, spin-polarised, light settings) on 4 vCPUs, summing to 48 min.", "r²SCAN+U single point, 18 runs (spin-polarised): from 20 s (14 atoms, 245 k-points) to 3.6 min (28 atoms, 36 k-points, light settings) on 16 vCPUs, summing to 18 min.", "r²SCAN+U search for the lowest filling of the orbitals, 4 runs (14 atoms, 16 k-points, spin-polarised, light settings): 7 s to 4.8 min each on 4 vCPUs (Intel Xeon), summing to 7.3 min.", "HSEsol single point, 2 runs (28 atoms, 54 k-points, spin-polarised): 6.9 to 26 min each on 32 vCPUs.", "HSEsol single point, 10 runs (14 atoms, spin-polarised): from 2.5 min (4×4×4 k-mesh) to 18 min (108 k-points) on 16 vCPUs, summing to 93 min.", "PBEsol+U single point, 12 runs (spin-polarised): from 4 s to 77 s (both of those: 14 atoms, 16 k-points) on 4 vCPUs (Intel Xeon), summing to 5.2 min.", "PBEsol+U search for the lowest filling of the orbitals, 6 runs (spin-polarised, light settings): from 33 s to 8.4 min (both of those: 14 atoms, 16 k-points) on 4 vCPUs (Intel Xeon), summing to 21 min.", "HSEsol relaxation, 5 runs (14 atoms, spin-polarised): from 15 min (4×4×4 k-mesh, 7 steps) to 88 min (4×4×4 k-mesh, 8 steps) on 16 vCPUs, summing to 3.0 h.", "HSEsol relaxation (28 atoms, 54 k-points, spin-polarised, 7 steps): 75 min on 32 vCPUs (AMD EPYC).", "r²SCAN+U single point, with its SCF unconverged (28 atoms, 36 k-points, spin-polarised, light settings): 16 min on 4 vCPUs (Intel Xeon).", "r²SCAN single point with band energies (14 atoms, 576 k-points, bands at 254 k-points, spin-polarised): 77 s on 16 vCPUs (Intel Xeon).", "HSEsol single point with band energies (14 atoms, 5×5×5 k-mesh, bands at 10 k-points, spin-polarised): 12 min on 16 vCPUs (Intel Xeon).", "Together these used 165 vCPU-hours."]}}